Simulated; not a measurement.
{"formula": "SrCeGe2O7", "space_group": "C2", "property": "relaxed structure and formation energy", "method": {"name": "r²SCAN", "program": "dft", "known_error": "On oxides and halides in our tests, it missed measured formation enthalpies by 0.07 eV per atom and volumes by 1% on average. Its competing phases and elements may have used any of our builds. Put on one zero, their energies agreed within 0.13 meV per atom in nine of ten, but about one magnetic run in fifty ended in another state."}, "notes": ["A learned potential took the relaxation's first steps, and DFT finished it. No distortion of lower symmetry was looked for, except any that an order of spins or orbitals brings, so the crystal may be unstable against one.", "The hull is built from a list of measured and predicted phases of these elements, in the same method. Most of those were relaxed by a learned potential and then loosely by DFT, which in a few left the potential's cell as it was.", "A label such as O1 counts that element's sites, in the structure's order.", "The formation energy is relative to fcc Sr (ferromagnetic in r²SCAN, unlike the real metal; the moments lower that metal by about 8 meV per Sr atom), fcc Ce, diamond Ge and O₂ molecules.", "Our list of phases has no other structure of this formula, so none was compared.", "The gap in r²SCAN is typically 20 to 30% too narrow, by our tests."], "values": {"formation_energy_eV_per_atom": -2.618, "energy_above_hull_meV_per_atom": 41, "cohesive_energy_eV_per_atom": 5.66, "band_gap_eV": 2.45, "gap_is_direct": true, "least_direct_gap_eV": 2.45, "density_g_per_cm3": 4.83, "volume_Å3_per_atom": 15.17, "magnetic_order": "none", "dimensions_of_bonding": 3, "is_polar": true, "nearest_neighbours_Å": {"Ge–O": 1.74, "Ce–O": 2.21, "Sr–O": 2.45}, "neighbours": {"Sr": "8 O (6 at 2.45 to 2.74 and 2 at 3.23 Å)", "Ce": "6 O (2 at 2.21, 2 at 2.26 and 2 at 2.29 Å) [CeO₆ octahedron, angles 81 to 109°]", "Ge": "4 O (1 at 1.74, 2 at 1.75 and 1 at 1.78 Å) [GeO₄ tetrahedron, angles 100 to 114°]", "O1": "2 Ge at 1.78 Å (143° apart) and 2 Sr at 3.23 Å", "O2 and O3": "1 Ge at 1.74 to 1.75 Å, 1 Ce at 2.26 to 2.29 Å and 1 Sr at 2.47 to 2.74 Å", "O4": "1 Ge at 1.75 Å, 1 Ce at 2.21 Å and 1 Sr at 2.45 Å"}, "shortest_distances_of_other_pairs_Å": {"Ge–Ge": 3.39, "Sr–Ge": 3.55, "Ce–Ge": 3.63, "Sr–Ce": 3.72}, "lowest_mixture_of_other_formulas": [{"formula": "SrGe4O9", "space_group": "P321", "share_of_atoms": 0.424, "formation_energy_eV_per_atom": -2.076, "structure_is_from": "the Materials Project"}, {"formula": "SrGeO3", "space_group": "P-1", "share_of_atoms": 0.303, "formation_energy_eV_per_atom": -2.521, "structure_is_from": "the Materials Project"}, {"formula": "CeO2", "space_group": "Fm-3m", "share_of_atoms": 0.273, "formation_energy_eV_per_atom": -3.718, "structure_is_from": "the Materials Project"}], "energy_above_that_mixture_meV_per_atom": 41}, "structure": {"cell": {"a": 7.353, "b": 9.342, "c": 4.942, "beta": 100.55}, "sites": [["Sr", "2a", 0, 0, 0], ["Ce", "2a", 0, 0.602, 0], ["Ge", "4c", 0.2153, 0.2823, 0.4233], ["O", "2b", 0, 0.2222, 0.5], ["O", "4c", 0.124, 0.7887, 0.2714], ["O", "4c", 0.1979, 0.4415, 0.2347], ["O", "4c", 0.2319, 0.6392, 0.7789]], "relaxed_in": "r²SCAN", "before_relaxation": {"source": "a calculated one from the Alexandria database", "space_group": "C2", "cell": {"a": 7.418, "b": 9.443, "c": 5.002, "beta": 100.88}, "sites": [["Sr", "2a", 0, 0, 0], ["Ce", "2a", 0, 0.6046, 0], ["Ge", "4c", 0.2138, 0.2833, 0.4218], ["O", "2b", 0, 0.2195, 0.5], ["O", "4c", 0.1236, 0.7894, 0.2728], ["O", "4c", 0.1935, 0.4434, 0.2352], ["O", "4c", 0.2335, 0.6417, 0.7842]]}}, "notes_on_the_results": {"notes": ["Through its 8 O, Sr shares edges with 3 Ce and 2 Ge, and corners with 2 Sr and 6 Ge. Through its 6 O, Ce shares edges with 3 Sr, and corners with 6 Ge. Through its 4 O, Ge shares an edge with 1 Sr, and corners with 3 Sr, 3 Ce and 1 Ge (Ge–O–Ge 143°).", "No moments survive from a start with parallel spins.", "The band gap is direct, at the zone-boundary point k = (0, 0, 0.5). The conduction bands are as low at the zone-boundary point k = (0, 1, 0.5), to within 0.01 eV. Here k is in the reciprocal axes of the conventional cell."]}, "run_times": {"relaxation_and_ground_state": ["The learned potential PET-MAD, first guess at the structure, which DFT may not use (11 atoms): 10 s on 4 vCPUs (Intel Xeon).", "r²SCAN single point, 2 runs (11 atoms): 24 s (60 k-points, spin-polarised) and 40 s (250 k-points) on 4 vCPUs (Intel Xeon).", "r²SCAN relaxation (11 atoms, 60 k-points, 6 steps): 28 s on 4 vCPUs (Intel Xeon).", "r²SCAN single point with band energies (11 atoms, 60 k-points, bands at 118 k-points): 16 s on 16 vCPUs (Intel Xeon).", "r²SCAN single point with band energies (11 atoms, 60 k-points, bands at 31 k-points): 21 s on 4 vCPUs (Intel Xeon).", "Together these used 12 vCPU-minutes."]}}